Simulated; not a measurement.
{"formula": "CePmS3", "space_group": "Pnma", "property": "orbital make-up of the electronic states", "method": {"name": "r²SCAN, with Löwdin's projections of the states", "program": "our DFT code", "known_error": "In our tests on 61 crystals, our DFT code and VASP agreed within 0.05 eV on a centre and 1 point on a share nine times in ten, but another choice of orbitals often changes a share by 10 to 60% of itself, and typically moves a centre by 0.1 eV, or by 0.3 for an early metal's d and 0.7 for a metal's p."}, "notes": ["Our DFT code projects the states on free atoms' orbitals, made orthogonal by Löwdin's method, and our own script averages over energy, so counts and shares are approximate.", "A shell's centre is the mean energy of the middle 80% of its filled states, over all its element's atoms, and its marks are the means around their 10% and 90% points. Its count includes its share of the bonds, so a formally empty shell has one too.", "The shares of the highest filled and the lowest empty state are means over any states that are degenerate with them. Those within 0.3 eV can differ, since a flatter band nearby can outweigh that state.", "The rest of the states lies in shells that aren't named, such as most elements' outer s, or in no orbital, as between the atoms. Most metals' empty p shells aren't projected on, so their neighbours' counts and shares take in part of that weight.", "The d shells of Ce and Pm are wide enough to take in part of the neighbours' states, so their weight in the filled states can be too high.", "These states are calculated without spin–orbit coupling, which would split Ce 4f.", "The remaining notes are on the crystal's structure and ground state.", "Pm is calculated as trivalent, with its 4f electrons held in the core, so their moment and levels are left out. Its PAW file is pslibrary's, regenerated with an added f projector that was set by agreement with VASP.", "r²SCAN leaves the 4f electron of trivalent Ce at the Fermi level, which can make an insulator a metal. A partly filled 4f shell has several states in r²SCAN, and a calculation can end in one that is up to 0.1 eV per atom above the lowest.", "Beside the open 4f shell of trivalent Ce, Eu or Yb, the gap in r²SCAN usually opens at the 4f levels, and was 4 to 8 times too narrow in our tests on five oxides.", "r²SCAN can choose the wrong magnetic order, or give one to a crystal that really has none."], "caution": "The crystal's structure or ground state is in some doubt; see the notes after the results.", "values": {"filled_shells": {"Ce 5d": {"electrons_per_atom": 1.7, "centre_eV": null, "lower_mark_eV": null, "upper_mark_eV": -2.1}, "Ce 4f": {"electrons_per_atom": 1.2, "centre_eV": -0.32, "lower_mark_eV": -2.5, "upper_mark_eV": 0.0}, "Pm 5d": {"electrons_per_atom": 1.8, "centre_eV": null, "lower_mark_eV": null, "upper_mark_eV": -2.0}, "S 3p": {"electrons_per_atom": 4.7, "centre_eV": -2.98, "lower_mark_eV": -4.4, "upper_mark_eV": -1.7}}, "shares_within_0.3_eV_of_the_valence_band_top_percent": {"Ce 4f": 95, "S 3p": 2, "Ce 5d": 2, "Pm 5d": 1}, "shares_within_0.3_eV_of_the_conduction_band_bottom_percent": {"Ce 5d": 39, "Ce 4f": 25, "Pm 5d": 25, "S 3p": 6, "the rest": 6}, "shares_of_the_highest_filled_state_percent": {"Ce 4f": 94, "S 3p": 3, "Ce 5d": 1, "Pm 5d": 1}, "shares_of_the_lowest_empty_state_percent": {"Ce 5d": 37, "Ce 4f": 29, "Pm 5d": 24, "S 3p": 4, "the rest": 6}}, "structure": {"cell": {"a": 7.503, "b": 4.068, "c": 15.637}, "sites": [["Ce", "4c", 0.1427, 0.25, 0.2034], ["Pm", "4c", 0.2655, 0.25, 0.956], ["S", "4c", 0.0108, 0.25, 0.3929], ["S", "4c", 0.1486, 0.25, 0.7812], ["S", "4c", 0.374, 0.25, 0.5661]], "relaxed_in": "r²SCAN", "starting_structure": "a calculated one from the Alexandria database"}, "ground_state": {"method": "r²SCAN", "program": "our DFT code", "energy_above_hull_meV_per_atom": 0, "magnetic_order_without_the_4f_moments_of_Pm": "antiferromagnetic"}, "notes_on_the_results": {"notes": ["Part of Ce 5d lies far down, among the s bands, which pull its lower mark down to −12.4 eV, and can pull its centre too, which comes out at −4.34 eV, so neither is given as a value.", "Part of Pm 5d lies far down, among the s bands, which pull its lower mark down to −11.8 eV, and can pull its centre too, which comes out at −4.05 eV, so neither is given as a value.", "Energies are from the valence-band top, and states are counted down to −12 eV, or −17 for Ce 5d, Pm 5d and S 3p. A shell may have gaps between its marks, so its centre is a mean and needn't be a level. Weight in a distant band can pull a mark far out, and the centre too.", "The remaining notes are on the crystal's structure and ground state.", "Learned potentials relaxed some other structures of this formula and put them higher, and DFT didn't calculate them, so one may still be lower.", "In its magnetic order, a distortion shifts atoms by up to 0.03 Å, which is averaged out in the structure that is given."]}, "run_times": {"this_property": ["Our DFT code, r²SCAN single point with density of states, with its SCF unconverged (80 atoms, 36 k-points, 128-point k-mesh for the density of states, spin-polarised): 50 min on 16 vCPUs (Intel Xeon).", "Our DFT code, r²SCAN single point with density of states (80 atoms, 36 k-points, 128-point k-mesh for the density of states, spin-polarised): 2.6 h on 32 vCPUs (Intel Xeon).", "Together these used 95 vCPU-hours."]}}